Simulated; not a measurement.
{"material": "amorphous Zn₅₂Ge₂₈W₂₀ oxide", "nominal_atomic_percent": {"Ge": 10.45, "O": 62.69, "W": 7.46, "Zn": 19.4}, "how_its_cells_were_made": "The learned potential PET-MAD-S 1.6 cooled 6 melts of about 100 atoms (starting temperature 3000 to 3400 K) at 65 to 76 K/ps, with its pressure corrected to DFT's, to 45% of their starting temperature, and then to 300 K in a few ps. VASP, in r²SCAN+rVV10 without spin, then relaxed each glass's atoms and volume at 0 K. Springs kept the hot anions from pairing. So fast a quench leaves more disorder than a real glass has, and the composition may really crystallise or unmix.", "cell": "Number 4 of 6. One cell's values scatter about the glass's.", "atoms_in_the_cell": {"Ge": 10, "O": 64, "W": 8, "Zn": 20}, "structure": {"method": "A learned potential's quench, last relaxed in r²SCAN+rVV10 by our DFT code.", "cubic_cell_side_angstrom": 11.112, "positions_angstrom": {"Ge": [[1.37, 7.78, 9.16], [1.93, 9.84, 4.0], [3.79, 3.78, 3.31], [2.38, 6.9, 3.03], [0.87, 0.44, 1.81], [6.61, 1.07, 11.02], [1.97, 3.37, 0.56], [10.44, 3.18, 9.55], [7.42, 3.61, 9.28], [4.45, 7.97, 8.65]], "O": [[8.14, 4.37, 5.41], [3.68, 6.92, 7.37], [2.4, 1.45, 6.76], [9.31, 9.63, 6.37], [9.79, 3.51, 1.84], [1.26, 4.47, 1.88], [2.88, 2.85, 4.48], [2.31, 7.22, 4.87], [10.1, 6.57, 5.98], [4.22, 9.46, 7.66], [7.96, 10.59, 4.25], [6.26, 2.73, 10.39], [7.58, 5.71, 3.23], [1.37, 10.43, 0.56], [7.71, 1.85, 3.08], [7.89, 7.69, 0.08], [0.88, 1.99, 1.06], [5.78, 1.24, 1.44], [5.59, 5.13, 0.92], [5.05, 4.98, 5.86], [0.28, 3.04, 5.7], [4.66, 6.3, 9.57], [0.67, 3.94, 10.39], [4.69, 1.26, 8.4], [8.88, 3.61, 10.27], [2.6, 8.73, 2.76], [8.97, 7.9, 3.87], [10.33, 3.97, 7.97], [10.03, 9.8, 9.75], [10.07, 5.16, 3.91], [1.13, 6.24, 8.41], [0.32, 9.29, 4.44], [3.0, 8.22, 9.76], [6.31, 10.58, 6.3], [6.95, 5.22, 8.77], [3.05, 4.74, 10.87], [7.04, 10.05, 1.79], [3.42, 3.1, 1.72], [7.94, 0.11, 8.13], [2.84, 2.23, 10.34], [5.47, 3.43, 3.25], [0.65, 6.71, 2.95], [7.4, 6.77, 6.01], [2.84, 6.77, 1.29], [1.89, 0.29, 3.21], [9.38, 7.23, 8.79], [2.14, 0.03, 8.87], [9.81, 6.16, 1.11], [8.94, 1.36, 5.87], [2.33, 4.94, 6.02], [4.89, 7.69, 5.11], [0.62, 7.83, 10.74], [3.55, 5.54, 3.6], [5.11, 7.79, 0.62], [7.49, 2.93, 7.69], [5.28, 11.01, 3.87], [10.3, 0.12, 2.32], [0.89, 8.89, 7.88], [6.06, 10.75, 10.24], [2.93, 10.02, 5.4], [10.67, 1.46, 9.36], [8.33, 1.01, 0.17], [2.48, 3.4, 8.01], [6.14, 8.38, 8.98]], "W": [[1.96, 3.17, 6.06], [10.65, 5.04, 2.22], [6.75, 0.21, 2.98], [3.89, 6.35, 5.68], [3.01, 1.62, 8.65], [8.59, 6.39, 4.79], [4.36, 6.21, 0.23], [8.13, 10.97, 6.34]], "Zn": [[5.37, 3.17, 1.2], [0.55, 10.86, 9.96], [7.83, 6.57, 1.59], [5.78, 10.55, 8.3], [9.72, 9.8, 3.67], [9.07, 0.32, 9.66], [10.36, 5.89, 7.81], [9.79, 7.93, 10.7], [2.03, 8.63, 0.77], [0.32, 7.34, 4.88], [9.25, 1.7, 1.8], [7.5, 7.0, 9.25], [2.36, 9.97, 7.22], [7.3, 3.72, 3.78], [9.99, 8.89, 7.99], [6.5, 9.07, 0.06], [4.84, 9.66, 5.45], [9.26, 3.16, 6.51], [6.76, 4.75, 6.8], [2.09, 4.86, 9.21]]}}, "density": {"method": "The volume that VASP's r²SCAN+rVV10 gave after the learned potential's quench.", "known_error": "It was 4% from the measured density (root mean square) in 45 oxide glasses and dense films.", "g_per_cm3": 5.48}, "thermal_conductivity": {"method": "Calculated by the harmonic theory of Allen and Feldman, in r²SCAN+rVV10 without spin, by our plane-wave PAW DFT code. That relaxed the cell's atoms again at its volume, to 0.003 eV/Å, and found its force constants by perturbation theory, at 500 eV and Γ. They were interpolated to 4×4×4 wavevectors, with the long-ranged forces of the Born charges. A mode's diffusivity sums its couplings to the others by the heat flux, and we gave that sum's delta function a Gaussian's standard deviation of 0.99 meV, which is four spacings of the lower half of the modes. The modes have Bose–Einstein statistics, and the structure is frozen at every temperature. Anharmonicity, the long free paths of sound waves, any electrons' heat and a film's interfaces are left out.", "known_error": "It usually reads low, and it failed its check on films. For about 55 bulk oxide glasses at room temperature, it gave a median 0.8 of the measured value, and 0.65 to 1.1 for eight in ten. About a quarter of those were measured as diffusivities, which we multiplied by our own heat capacities. For 19 oxide and nitride films the median was 0.8 too, but that range was 0.5 to 1.6, and it predicted the changes between one laboratory's films no better than assuming none. In–Zn and In–Ga–Zn oxides read 0.45 to 0.75, and no oxide of Hf or Zr could be checked. Other temperatures are nearly unchecked, and the cold values can be much lower still, as Si₃N₄'s was at 100 K.", "at_300_k_w_per_m_k": 0.598, "along_x_y_and_z_at_300_k_w_per_m_k": [0.539, 0.605, 0.651], "by_temperature_w_per_m_k": {"100 K": 0.36, "150 K": 0.459, "200 K": 0.523, "250 K": 0.567, "300 K": 0.598, "400 K": 0.639, "500 K": 0.663, "600 K": 0.677}}, "dielectric_response": {"method": "Perturbation theory in r²SCAN+rVV10 by our DFT code, on a shifted 2×2×2 mesh, with the ions' part from the harmonic modes at Γ. One soft mode can dominate that part in a cell.", "known_error": "These weren't themselves checked against measurements. In 356 oxide cells both constants were a median 2% above those of a method in VASP, whose static constant erred by about 25% against measured oxides. That one was 1.6 to 1.8 times too high for five of nine films with much La or Zr, and only 0.4 to 0.6 of the four highest measured constants, those of Nb₂O₅, SrTa₂O₆, LaLuO₃ and a bismuth borate.", "electronic_dielectric_constant": 3.58, "static_dielectric_constant": 10.9, "mean_born_charges_e": {"Ge": 3.54, "O": -1.91, "W": 5.21, "Zn": 2.25}}, "run_times": ["r²SCAN+rVV10 relaxation, perturbation theory with a field and Allen–Feldman sums in our DFT code (102 atoms): 896 s on 16 vCPUs (AMD EPYC)."]}